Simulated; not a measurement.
{"material": "amorphous Nb₀.₈B₀.₂O₂.₃ on GaN", "family": "amorphous insulators on GaN and silicon carbide", "design": {"channel": "GaN", "host": "Nb", "guest": "B", "share": 0.2, "nitrogen": 0}, "what": "one periodic stack of amorphous Nb₀.₈B₀.₂O₂.₃ and GaN(0001), with two interfaces", "formula": "Ga120Nb27B7H18N120O87", "method": "Quenched from the melt with the learned potential PET-MAD, and partly relaxed in r²SCAN with the channel's inner planes held. The barriers use this stack's line-up, HSE06 edges for the channel, and dielectric-dependent PBE0 edges for the vibrating glass. The channel is two mirrored halves, whose backs are capped with hydrogen and face each other across a gap.", "check_against_measurements": {"summary": "Barriers for holes were compared with 18 photoemission values from three groups, mostly of simple oxides on GaN. A change of insulator within one group's values was 0.63 eV off, against 1.03 eV for predicting no change, but among the metal oxides alone it was hardly better than predicting no change. Barriers for electrons failed the same check (1.6 eV off, no better than no change), and oxynitrides, the interface's own dipole and the other properties are unchecked.", "properties": {"barrier for holes": {"bar": "missed, with an error in a change of 0.63 eV, where 0.5 was allowed and predicting no change gives 1.03", "least_change_taken_as_resolved": "0.65 eV"}}, "failed": {"barrier for electrons": "an error in a change of 1.63 eV, against a bar of 0.50 and 1.60 for predicting no change"}}, "known_limit": "Against 12 measured cases on GaN and SiC, ten of this method's conduction edges were within about 0.8 eV, as often high as low. MgO's was about 3 eV too low, and that of an oxide of Al and Ti 1.5 eV too high. So a change in the barrier for electrons between insulators was no better than predicting none.", "caveats": ["By our own rule, a cell is partly crystallised if its cations' strongest Bragg peak is over half a perfect crystal's. Glassy ones have 0.15 to 0.4 of it, and some lie between.", "The hybrid's gaps of these glasses can miss those of real films by about 2 eV either way. Silica's is 9.9 eV against a measured 8.9 (Afanas'ev and Stesmans, 2000), and MgO's barriers on GaN are 2.3 eV for holes and 0.1 for electrons, against a measured 1.2 and 2.8 (Supardan and colleagues, 2019)."], "quench_ps": 13.8, "partly_crystallised": false, "strongest_bragg_peak_of_the_cations": 0.258, "barriers_ev": {"electrons": 0.272, "holes": 1.7}, "r2scan_gap_at_one_k_point_ev": 1.936, "largest_force_left_ev_angstrom": 0.668, "structure_from_learned_potential": {"lattice_angstrom": [[9.567, 5.524, 0.0], [-9.567, 5.524, 0.0], [0.0, 0.0, 50.71]], "sites_fractional": [["Ga", 0.9979, 0.5008, 0.5536], ["Ga", 0.1689, 0.8327, 0.5513], ["Ga", 0.0037, 0.9971, 0.5565], ["Ga", 0.1677, 0.3307, 0.5539], ["Ga", 0.3352, 0.6645, 0.5517], ["Ga", 0.3344, 0.1684, 0.5511], ["Ga", 0.4963, 0.4969, 0.5565], ["Ga", 0.6647, 0.8298, 0.5518], ["Ga", 0.4986, 0.9965, 0.5514], ["Ga", 0.6667, 0.3331, 0.5526], ["Ga", 0.8308, 0.6627, 0.5523], ["Ga", 0.8327, 0.1639, 0.5521], ["N", 0.1668, 0.6641, 0.5407], ["N", 0.3353, 0.0016, 0.5392], ["N", 0.1631, 0.1628, 0.5406], ["N", 0.3339, 0.4965, 0.5408], ["N", 0.501, 0.8315, 0.539], ["N", 0.5015, 0.3364, 0.541], ["N", 0.6624, 0.6607, 0.5408], ["N", 0.8367, 0.9966, 0.5417], ["N", 0.6663, 0.1659, 0.5405], ["N", 0.8327, 0.4987, 0.5397], ["N", 0.9983, 0.8303, 0.5412], ["N", 0.0009, 0.3339, 0.5417], ["Ga", 0.1665, 0.666, 0.502], ["Ga", 0.3339, 0.0005, 0.5013], ["Ga", 0.1652, 0.1657, 0.5023], ["Ga", 0.3342, 0.4991, 0.5024], ["Ga", 0.5003, 0.833, 0.5013], ["Ga", 0.5006, 0.3349, 0.5023], ["Ga", 0.6652, 0.6647, 0.5023], ["Ga", 0.8346, 0.9992, 0.5026], ["Ga", 0.6666, 0.1668, 0.5019], ["Ga", 0.8335, 0.5001, 0.5018], ["Ga", 0.9994, 0.8336, 0.5024], ["Ga", 0.0009, 0.334, 0.5026], ["N", 0.0, 0.5, 0.4895], ["N", 0.1667, 0.8333, 0.4895], ["N", 0.0, 0.0, 0.4895], ["N", 0.1667, 0.3333, 0.4895], ["N", 0.3333, 0.6667, 0.4895], ["N", 0.3333, 0.1667, 0.4895], ["N", 0.5, 0.5, 0.4895], ["N", 0.6667, 0.8333, 0.4895], ["N", 0.5, 0.0, 0.4895], ["N", 0.6667, 0.3333, 0.4895], ["N", 0.8333, 0.6667, 0.4895], ["N", 0.8333, 0.1667, 0.4895], ["Ga", 0.0, 0.5, 0.4509], ["Ga", 0.1667, 0.8333, 0.4509], ["Ga", 0.0, 0.0, 0.4509], ["Ga", 0.1667, 0.3333, 0.4509], ["Ga", 0.3333, 0.6667, 0.4509], ["Ga", 0.3333, 0.1667, 0.4509], ["Ga", 0.5, 0.5, 0.4509], ["Ga", 0.6667, 0.8333, 0.4509], ["Ga", 0.5, 0.0, 0.4509], ["Ga", 0.6667, 0.3333, 0.4509], ["Ga", 0.8333, 0.6667, 0.4509], ["Ga", 0.8333, 0.1667, 0.4509], ["N", 0.1667, 0.6667, 0.4382], ["N", 0.3333, 1.0, 0.4382], ["N", 0.1667, 0.1667, 0.4382], ["N", 0.3333, 0.5, 0.4382], ["N", 0.5, 0.8333, 0.4382], ["N", 0.5, 0.3333, 0.4382], ["N", 0.6667, 0.6667, 0.4382], ["N", 0.8333, 1.0, 0.4382], ["N", 0.6667, 0.1667, 0.4382], ["N", 0.8333, 0.5, 0.4382], ["N", 0.0, 0.8333, 0.4382], ["N", 1.0, 0.3333, 0.4382], ["Ga", 0.1667, 0.6667, 0.3996], ["Ga", 0.3333, 1.0, 0.3996], ["Ga", 0.1667, 0.1667, 0.3996], ["Ga", 0.3333, 0.5, 0.3996], ["Ga", 0.5, 0.8333, 0.3996], ["Ga", 0.5, 0.3333, 0.3996], ["Ga", 0.6667, 0.6667, 0.3996], ["Ga", 0.8333, 1.0, 0.3996], ["Ga", 0.6667, 0.1667, 0.3996], ["Ga", 0.8333, 0.5, 0.3996], ["Ga", 0.0, 0.8333, 0.3996], ["Ga", 1.0, 0.3333, 0.3996], ["N", 0.0, 0.5, 0.387], ["N", 0.1667, 0.8333, 0.387], ["N", 0.0, 0.0, 0.387], ["N", 0.1667, 0.3333, 0.387], ["N", 0.3333, 0.6667, 0.387], ["N", 0.3333, 0.1667, 0.387], ["N", 0.5, 0.5, 0.387], ["N", 0.6667, 0.8333, 0.387], ["N", 0.5, 0.0, 0.387], ["N", 0.6667, 0.3333, 0.387], ["N", 0.8333, 0.6667, 0.387], ["N", 0.8333, 0.1667, 0.387], ["Ga", 0.0, 0.5, 0.3484], ["Ga", 0.1667, 0.8333, 0.3484], ["Ga", 0.0, 0.0, 0.3484], ["Ga", 0.1667, 0.3333, 0.3484], ["Ga", 0.3333, 0.6667, 0.3484], ["Ga", 0.3333, 0.1667, 0.3484], ["Ga", 0.5, 0.5, 0.3484], ["Ga", 0.6667, 0.8333, 0.3484], ["Ga", 0.5, 0.0, 0.3484], ["Ga", 0.6667, 0.3333, 0.3484], ["Ga", 0.8333, 0.6667, 0.3484], ["Ga", 0.8333, 0.1667, 0.3484], ["N", 0.1667, 0.6667, 0.3358], ["N", 0.3333, 1.0, 0.3358], ["N", 0.1667, 0.1667, 0.3358], ["N", 0.3333, 0.5, 0.3358], ["N", 0.5, 0.8333, 0.3358], ["N", 0.5, 0.3333, 0.3358], ["N", 0.6667, 0.6667, 0.3358], ["N", 0.8333, 1.0, 0.3358], ["N", 0.6667, 0.1667, 0.3358], ["N", 0.8333, 0.5, 0.3358], ["N", 0.0, 0.8333, 0.3358], ["N", 1.0, 0.3333, 0.3358], ["H", 0.3333, 1.0, 0.3157], ["H", 0.1667, 0.1667, 0.3157], ["H", 0.3333, 0.5, 0.3157], ["H", 0.5, 0.8333, 0.3157], ["H", 0.6667, 0.6667, 0.3157], ["H", 0.6667, 0.1667, 0.3157], ["H", 0.8333, 0.5, 0.3157], ["H", 0.0, 0.8333, 0.3157], ["H", 1.0, 0.3333, 0.3157], ["Ga", 0.0015, 0.5006, 0.0003], ["Ga", 0.1687, 0.8388, 0.0003], ["Ga", 0.9994, 0.0042, 0.0013], ["Ga", 0.1678, 0.3372, 0.0007], ["Ga", 0.3292, 0.6618, 0.9995], ["Ga", 0.3338, 0.1725, 0.0003], ["Ga", 0.5027, 0.5019, 0.9993], ["Ga", 0.6693, 0.839, 0.9984], ["Ga", 0.4965, 0.9988, 0.9997], ["Ga", 0.6671, 0.3348, 0.0031], ["Ga", 0.8409, 0.6694, 0.9986], ["Ga", 0.8307, 0.1644, 0.9997], ["N", 0.1662, 0.6698, 0.0123], ["N", 0.3342, 0.0058, 0.0129], ["N", 0.1663, 0.1702, 0.0133], ["N", 0.3364, 0.5003, 0.0132], ["N", 0.4971, 0.8307, 0.0115], ["N", 0.4998, 0.3363, 0.0132], ["N", 0.6721, 0.671, 0.0105], ["N", 0.8332, 0.0008, 0.0135], ["N", 0.6635, 0.1643, 0.0128], ["N", 0.8369, 0.5039, 0.0136], ["N", 0.0008, 0.8375, 0.0125], ["N", 0.9984, 0.3323, 0.0124], ["Ga", 0.1668, 0.6671, 0.0509], ["Ga", 0.3337, 0.001, 0.0511], ["Ga", 0.1667, 0.1673, 0.0514], ["Ga", 0.3341, 0.5001, 0.0512], ["Ga", 0.4997, 0.8326, 0.0504], ["Ga", 0.4993, 0.3339, 0.0514], ["Ga", 0.668, 0.6677, 0.05], ["Ga", 0.8331, 0.9999, 0.0513], ["Ga", 0.6662, 0.1656, 0.0512], ["Ga", 0.8346, 0.5016, 0.0515], ["Ga", 0.9998, 0.8335, 0.051], ["Ga", 0.9996, 0.3328, 0.0509], ["N", 0.0, 0.5, 0.0638], ["N", 0.1667, 0.8333, 0.0638], ["N", 0.0, 0.0, 0.0638], ["N", 0.1667, 0.3333, 0.0638], ["N", 0.3333, 0.6667, 0.0638], ["N", 0.3333, 0.1667, 0.0638], ["N", 0.5, 0.5, 0.0638], ["N", 0.6667, 0.8333, 0.0638], ["N", 0.5, 0.0, 0.0638], ["N", 0.6667, 0.3333, 0.0638], ["N", 0.8333, 0.6667, 0.0638], ["N", 0.8333, 0.1667, 0.0638], ["Ga", 0.0, 0.5, 0.1024], ["Ga", 0.1667, 0.8333, 0.1024], ["Ga", 0.0, 0.0, 0.1024], ["Ga", 0.1667, 0.3333, 0.1024], ["Ga", 0.3333, 0.6667, 0.1024], ["Ga", 0.3333, 0.1667, 0.1024], ["Ga", 0.5, 0.5, 0.1024], ["Ga", 0.6667, 0.8333, 0.1024], ["Ga", 0.5, 0.0, 0.1024], ["Ga", 0.6667, 0.3333, 0.1024], ["Ga", 0.8333, 0.6667, 0.1024], ["Ga", 0.8333, 0.1667, 0.1024], ["N", 0.1667, 0.6667, 0.1151], ["N", 0.3333, 1.0, 0.1151], ["N", 0.1667, 0.1667, 0.1151], ["N", 0.3333, 0.5, 0.1151], ["N", 0.5, 0.8333, 0.1151], ["N", 0.5, 0.3333, 0.1151], ["N", 0.6667, 0.6667, 0.1151], ["N", 0.8333, 1.0, 0.1151], ["N", 0.6667, 0.1667, 0.1151], ["N", 0.8333, 0.5, 0.1151], ["N", 0.0, 0.8333, 0.1151], ["N", 1.0, 0.3333, 0.1151], ["Ga", 0.1667, 0.6667, 0.1536], ["Ga", 0.3333, 1.0, 0.1536], ["Ga", 0.1667, 0.1667, 0.1536], ["Ga", 0.3333, 0.5, 0.1536], ["Ga", 0.5, 0.8333, 0.1536], ["Ga", 0.5, 0.3333, 0.1536], ["Ga", 0.6667, 0.6667, 0.1536], ["Ga", 0.8333, 1.0, 0.1536], ["Ga", 0.6667, 0.1667, 0.1536], ["Ga", 0.8333, 0.5, 0.1536], ["Ga", 0.0, 0.8333, 0.1536], ["Ga", 1.0, 0.3333, 0.1536], ["N", 0.0, 0.5, 0.1663], ["N", 0.1667, 0.8333, 0.1663], ["N", 0.0, 0.0, 0.1663], ["N", 0.1667, 0.3333, 0.1663], ["N", 0.3333, 0.6667, 0.1663], ["N", 0.3333, 0.1667, 0.1663], ["N", 0.5, 0.5, 0.1663], ["N", 0.6667, 0.8333, 0.1663], ["N", 0.5, 0.0, 0.1663], ["N", 0.6667, 0.3333, 0.1663], ["N", 0.8333, 0.6667, 0.1663], ["N", 0.8333, 0.1667, 0.1663], ["Ga", 0.0, 0.5, 0.2049], ["Ga", 0.1667, 0.8333, 0.2049], ["Ga", 0.0, 0.0, 0.2049], ["Ga", 0.1667, 0.3333, 0.2049], ["Ga", 0.3333, 0.6667, 0.2049], ["Ga", 0.3333, 0.1667, 0.2049], ["Ga", 0.5, 0.5, 0.2049], ["Ga", 0.6667, 0.8333, 0.2049], ["Ga", 0.5, 0.0, 0.2049], ["Ga", 0.6667, 0.3333, 0.2049], ["Ga", 0.8333, 0.6667, 0.2049], ["Ga", 0.8333, 0.1667, 0.2049], ["N", 0.1667, 0.6667, 0.2175], ["N", 0.3333, 1.0, 0.2175], ["N", 0.1667, 0.1667, 0.2175], ["N", 0.3333, 0.5, 0.2175], ["N", 0.5, 0.8333, 0.2175], ["N", 0.5, 0.3333, 0.2175], ["N", 0.6667, 0.6667, 0.2175], ["N", 0.8333, 1.0, 0.2175], ["N", 0.6667, 0.1667, 0.2175], ["N", 0.8333, 0.5, 0.2175], ["N", 0.0, 0.8333, 0.2175], ["N", 1.0, 0.3333, 0.2175], ["H", 0.3333, 1.0, 0.2376], ["H", 0.1667, 0.1667, 0.2376], ["H", 0.3333, 0.5, 0.2376], ["H", 0.5, 0.8333, 0.2376], ["H", 0.6667, 0.6667, 0.2376], ["H", 0.6667, 0.1667, 0.2376], ["H", 0.8333, 0.5, 0.2376], ["H", 0.0, 0.8333, 0.2376], ["H", 1.0, 0.3333, 0.2376], ["Nb", 0.9821, 0.9877, 0.6414], ["Nb", 0.0772, 0.9601, 0.7597], ["Nb", 0.6229, 0.0028, 0.8945], ["O", 0.1789, 0.0104, 0.9271], ["O", 0.441, 0.3479, 0.9056], ["Nb", 0.3052, 0.3494, 0.6188], ["O", 0.6774, 0.0157, 0.7576], ["O", 0.2802, 0.6043, 0.9653], ["Nb", 0.8215, 0.472, 0.6123], ["O", 0.1548, 0.3553, 0.7941], ["O", 0.6198, 0.987, 0.6306], ["O", 0.0768, 0.7863, 0.6875], ["O", 0.8771, 0.1168, 0.7957], ["O", 0.5261, 0.7066, 0.6336], ["O", 0.9879, 0.932, 0.7273], ["O", 0.0122, 0.0376, 0.9644], ["O", 0.3249, 0.1148, 0.697], ["O", 0.8249, 0.1491, 0.5882], ["O", 0.6719, 0.4951, 0.926], ["O", 0.3673, 0.5169, 0.7745], ["O", 0.1795, 0.3501, 0.9632], ["O", 0.6961, 0.5256, 0.6339], ["O", 0.6366, 0.289, 0.7486], ["O", 0.8001, 0.1338, 0.9645], ["O", 0.0985, 0.8857, 0.6382], ["O", 0.9054, 0.8263, 0.9133], ["O", 0.4617, 0.1443, 0.9223], ["O", 0.7869, 0.6497, 0.6781], ["O", 0.5788, 0.5272, 0.763], ["O", 0.1758, 0.5633, 0.7774], ["O", 0.0404, 0.9958, 0.5927], ["Nb", 0.1381, 0.7437, 0.6535], ["Nb", 0.4415, 0.1424, 0.6666], ["O", 0.6081, 0.4453, 0.7096], ["O", 0.2948, 0.7956, 0.6287], ["O", 0.9763, 0.4733, 0.9641], ["Nb", 0.4852, 0.5041, 0.9267], ["Nb", 0.6058, 0.468, 0.6718], ["O", 0.4698, 0.0569, 0.7853], ["Nb", 0.1604, 0.1552, 0.9437], ["O", 0.2697, 0.4534, 0.6381], ["Nb", 0.7742, 0.6492, 0.8978], ["O", 0.4952, 0.499, 0.595], ["O", 0.1855, 0.7927, 0.9185], ["O", 0.6804, 0.8655, 0.8175], ["B", 0.3314, 0.0707, 0.722], ["O", 0.9511, 0.9456, 0.6762], ["B", 0.2347, 0.4816, 0.7822], ["O", 0.3185, 0.202, 0.9644], ["O", 0.7639, 0.3269, 0.9188], ["O", 0.1736, 0.1502, 0.6322], ["B", 0.406, 0.8325, 0.6764], ["O", 0.3081, 0.4947, 0.9277], ["O", 0.1732, 0.8681, 0.9645], ["B", 0.5057, 0.5972, 0.7696], ["B", 0.7364, 0.0079, 0.9522], ["Nb", 0.9219, 0.7849, 0.6996], ["O", 0.0966, 0.8074, 0.7679], ["Nb", 0.0527, 0.6152, 0.7602], ["O", 0.5048, 0.7918, 0.6756], ["Nb", 0.5568, 0.0949, 0.756], ["O", 0.8172, 0.8278, 0.6298], ["O", 0.3583, 0.675, 0.5875], ["O", 0.1283, 0.0324, 0.8731], ["O", 0.853, 0.045, 0.8773], ["O", 0.0803, 0.6041, 0.7275], ["B", 0.2529, 0.487, 0.9526], ["Nb", 0.8288, 0.4656, 0.9458], ["Nb", 0.4516, 0.8206, 0.6106], ["O", 0.2684, 0.7296, 0.6769], ["O", 0.4537, 0.9756, 0.964], ["Nb", 0.6715, 0.6725, 0.6105], ["O", 0.1135, 0.213, 0.9111], ["O", 0.7235, 0.0147, 0.9247], ["O", 0.5053, 0.5151, 0.963], ["O", 0.197, 0.3344, 0.5894], ["O", 0.1163, 0.2608, 0.8453], ["Nb", 0.7842, 0.1417, 0.623], ["O", 0.9201, 0.1213, 0.6408], ["O", 0.6841, 0.8786, 0.9631], ["O", 0.799, 0.6435, 0.5893], ["O", 0.9904, 0.588, 0.6416], ["O", 0.4349, 0.3282, 0.6534], ["O", 0.6204, 0.2875, 0.672], ["O", 0.6025, 0.8797, 0.8672], ["O", 0.8018, 0.3148, 0.6319], ["O", 0.3764, 0.0769, 0.6327], ["O", 0.6104, 0.6629, 0.9065], ["Nb", 0.3487, 0.9663, 0.935], ["O", 0.5787, 0.7384, 0.7707], ["Nb", 0.7711, 0.8918, 0.8512], ["O", 0.6803, 0.3654, 0.9678], ["O", 0.8918, 0.6694, 0.9625], ["Nb", 0.2207, 0.0176, 0.6069], ["O", 0.45, 0.9096, 0.9099], ["O", 0.9689, 0.5186, 0.5891], ["O", 0.9228, 0.6129, 0.9147], ["O", 0.1258, 0.0899, 0.7888], ["O", 0.4925, 0.9636, 0.5869], ["B", 0.5139, 0.6927, 0.661], ["Nb", 0.0504, 0.1757, 0.8105], ["O", 0.527, 0.5882, 0.6721], ["Nb", 0.7329, 0.9185, 0.782], ["O", 0.6482, 0.797, 0.5882], ["Nb", 0.6962, 0.4843, 0.7438], ["O", 0.616, 0.1612, 0.881], ["O", 0.7806, 0.7385, 0.8633], ["O", 0.1997, 0.8719, 0.5866], ["O", 0.6867, 0.354, 0.5888], ["O", 0.251, 0.0744, 0.7421], ["O", 0.9457, 0.003, 0.8343], ["O", 0.8579, 0.5072, 0.7657], ["O", 0.8753, 0.8886, 0.7732], ["O", 0.8379, 0.657, 0.729], ["Nb", 0.0371, 0.7965, 0.9342], ["O", 0.6976, 0.4649, 0.8775], ["Nb", 0.0589, 0.139, 0.8757], ["Nb", 0.6051, 0.3096, 0.9006], ["O", 0.4228, 0.0238, 0.7278], ["O", 0.3379, 0.1793, 0.5877], ["O", 0.4453, 0.9723, 0.675]]}, "structure_after_r2scan": {"lattice_angstrom": [[9.567, 5.524, 0.0], [-9.567, 5.524, 0.0], [0.0, 0.0, 50.71]], "sites_fractional": [["Ga", 0.9974, 0.5012, 0.5539], ["Ga", 0.1689, 0.8334, 0.5516], ["Ga", 0.0041, 0.9969, 0.5575], ["Ga", 0.1677, 0.3308, 0.5544], ["Ga", 0.3343, 0.6646, 0.5518], ["Ga", 0.3343, 0.1683, 0.5512], ["Ga", 0.4962, 0.4972, 0.5559], ["Ga", 0.6636, 0.8295, 0.5522], ["Ga", 0.4991, 0.9968, 0.5514], ["Ga", 0.6668, 0.3334, 0.5528], ["Ga", 0.8307, 0.6631, 0.5521], ["Ga", 0.8328, 0.1641, 0.5526], ["N", 0.166, 0.6646, 0.5408], ["N", 0.3354, 0.0018, 0.5393], ["N", 0.1627, 0.1624, 0.5409], ["N", 0.3334, 0.4967, 0.5409], ["N", 0.5004, 0.8314, 0.539], ["N", 0.5015, 0.3363, 0.5409], ["N", 0.6623, 0.6613, 0.5406], ["N", 0.8367, 0.9966, 0.5422], ["N", 0.6669, 0.1663, 0.5406], ["N", 0.8324, 0.4987, 0.5397], ["N", 0.9987, 0.8314, 0.5414], ["N", 0.0011, 0.3344, 0.542], ["Ga", 0.1663, 0.666, 0.5021], ["Ga", 0.3339, 0.0006, 0.5014], ["Ga", 0.1649, 0.1656, 0.5025], ["Ga", 0.3339, 0.4991, 0.5024], ["Ga", 0.5002, 0.8331, 0.5013], ["Ga", 0.5007, 0.3349, 0.5023], ["Ga", 0.6652, 0.665, 0.5023], ["Ga", 0.8348, 0.9992, 0.5029], ["Ga", 0.6667, 0.167, 0.502], ["Ga", 0.8334, 0.4999, 0.5018], ["Ga", 0.9995, 0.834, 0.5025], ["Ga", 0.0009, 0.3342, 0.5028], ["N", 0.0, 0.5, 0.4895], ["N", 0.1667, 0.8333, 0.4895], ["N", 0.0, 0.0, 0.4895], ["N", 0.1667, 0.3333, 0.4895], ["N", 0.3333, 0.6667, 0.4895], ["N", 0.3333, 0.1667, 0.4895], ["N", 0.5, 0.5, 0.4895], ["N", 0.6667, 0.8333, 0.4895], ["N", 0.5, 0.0, 0.4895], ["N", 0.6667, 0.3333, 0.4895], ["N", 0.8333, 0.6667, 0.4895], ["N", 0.8333, 0.1667, 0.4895], ["Ga", 0.0, 0.5, 0.4509], ["Ga", 0.1667, 0.8333, 0.4509], ["Ga", 0.0, 0.0, 0.4509], ["Ga", 0.1667, 0.3333, 0.4509], ["Ga", 0.3333, 0.6667, 0.4509], ["Ga", 0.3333, 0.1667, 0.4509], ["Ga", 0.5, 0.5, 0.4509], ["Ga", 0.6667, 0.8333, 0.4509], ["Ga", 0.5, 0.0, 0.4509], ["Ga", 0.6667, 0.3333, 0.4509], ["Ga", 0.8333, 0.6667, 0.4509], ["Ga", 0.8333, 0.1667, 0.4509], ["N", 0.1667, 0.6667, 0.4382], ["N", 0.3333, 1.0, 0.4382], ["N", 0.1667, 0.1667, 0.4382], ["N", 0.3333, 0.5, 0.4382], ["N", 0.5, 0.8333, 0.4382], ["N", 0.5, 0.3333, 0.4382], ["N", 0.6667, 0.6667, 0.4382], ["N", 0.8333, 1.0, 0.4382], ["N", 0.6667, 0.1667, 0.4382], ["N", 0.8333, 0.5, 0.4382], ["N", 0.0, 0.8333, 0.4382], ["N", 1.0, 0.3333, 0.4382], ["Ga", 0.1667, 0.6667, 0.3996], ["Ga", 0.3333, 1.0, 0.3996], ["Ga", 0.1667, 0.1667, 0.3996], ["Ga", 0.3333, 0.5, 0.3996], ["Ga", 0.5, 0.8333, 0.3996], ["Ga", 0.5, 0.3333, 0.3996], ["Ga", 0.6667, 0.6667, 0.3996], ["Ga", 0.8333, 1.0, 0.3996], ["Ga", 0.6667, 0.1667, 0.3996], ["Ga", 0.8333, 0.5, 0.3996], ["Ga", 0.0, 0.8333, 0.3996], ["Ga", 1.0, 0.3333, 0.3996], ["N", 0.0, 0.5, 0.387], ["N", 0.1667, 0.8333, 0.387], ["N", 0.0, 0.0, 0.387], ["N", 0.1667, 0.3333, 0.387], ["N", 0.3333, 0.6667, 0.387], ["N", 0.3333, 0.1667, 0.387], ["N", 0.5, 0.5, 0.387], ["N", 0.6667, 0.8333, 0.387], ["N", 0.5, 0.0, 0.387], ["N", 0.6667, 0.3333, 0.387], ["N", 0.8333, 0.6667, 0.387], ["N", 0.8333, 0.1667, 0.387], ["Ga", 0.0, 0.5, 0.3484], ["Ga", 0.1667, 0.8333, 0.3484], ["Ga", 0.0, 0.0, 0.3484], ["Ga", 0.1667, 0.3333, 0.3484], ["Ga", 0.3333, 0.6667, 0.3484], ["Ga", 0.3333, 0.1667, 0.3484], ["Ga", 0.5, 0.5, 0.3484], ["Ga", 0.6667, 0.8333, 0.3484], ["Ga", 0.5, 0.0, 0.3484], ["Ga", 0.6667, 0.3333, 0.3484], ["Ga", 0.8333, 0.6667, 0.3484], ["Ga", 0.8333, 0.1667, 0.3484], ["N", 0.1667, 0.6667, 0.3358], ["N", 0.3333, 1.0, 0.3358], ["N", 0.1667, 0.1667, 0.3358], ["N", 0.3333, 0.5, 0.3358], ["N", 0.5, 0.8333, 0.3358], ["N", 0.5, 0.3333, 0.3358], ["N", 0.6667, 0.6667, 0.3358], ["N", 0.8333, 1.0, 0.3358], ["N", 0.6667, 0.1667, 0.3358], ["N", 0.8333, 0.5, 0.3358], ["N", 0.0, 0.8333, 0.3358], ["N", 1.0, 0.3333, 0.3358], ["H", 0.3333, 1.0, 0.3157], ["H", 0.1667, 0.1667, 0.3157], ["H", 0.3333, 0.5, 0.3157], ["H", 0.5, 0.8333, 0.3157], ["H", 0.6667, 0.6667, 0.3157], ["H", 0.6667, 0.1667, 0.3157], ["H", 0.8333, 0.5, 0.3157], ["H", 0.0, 0.8333, 0.3157], ["H", 1.0, 0.3333, 0.3157], ["Ga", 0.0016, 0.4999, 0.0004], ["Ga", 0.1692, 0.8385, 0.0003], ["Ga", 0.0001, 0.004, 0.0013], ["Ga", 0.1686, 0.3366, 0.0007], ["Ga", 0.3296, 0.6611, 0.9995], ["Ga", 0.3341, 0.1718, 0.0003], ["Ga", 0.5036, 0.5022, 0.9993], ["Ga", 0.6696, 0.839, 0.9985], ["Ga", 0.4965, 0.9982, 0.9996], ["Ga", 0.6675, 0.3344, 0.0027], ["Ga", 0.8416, 0.669, 0.9986], ["Ga", 0.831, 0.164, 0.9998], ["N", 0.1668, 0.6694, 0.0123], ["N", 0.3344, 0.0053, 0.0129], ["N", 0.1671, 0.1699, 0.0132], ["N", 0.3371, 0.4998, 0.0132], ["N", 0.4973, 0.8304, 0.0116], ["N", 0.5004, 0.3361, 0.013], ["N", 0.673, 0.6711, 0.0106], ["N", 0.8342, 0.0008, 0.0136], ["N", 0.6638, 0.1641, 0.0127], ["N", 0.837, 0.5035, 0.0135], ["N", 0.0015, 0.8372, 0.0124], ["N", 0.9993, 0.332, 0.0124], ["Ga", 0.1669, 0.6671, 0.0509], ["Ga", 0.3338, 0.001, 0.0511], ["Ga", 0.1668, 0.1672, 0.0514], ["Ga", 0.3342, 0.5, 0.0512], ["Ga", 0.4996, 0.8327, 0.0504], ["Ga", 0.4994, 0.3339, 0.0513], ["Ga", 0.6681, 0.6677, 0.05], ["Ga", 0.8332, 0.9999, 0.0513], ["Ga", 0.6661, 0.1656, 0.0511], ["Ga", 0.8344, 0.5014, 0.0515], ["Ga", 0.9998, 0.8335, 0.051], ["Ga", 0.9997, 0.3327, 0.051], ["N", 0.0, 0.5, 0.0638], ["N", 0.1667, 0.8333, 0.0638], ["N", 0.0, 0.0, 0.0638], ["N", 0.1667, 0.3333, 0.0638], ["N", 0.3333, 0.6667, 0.0638], ["N", 0.3333, 0.1667, 0.0638], ["N", 0.5, 0.5, 0.0638], ["N", 0.6667, 0.8333, 0.0638], ["N", 0.5, 0.0, 0.0638], ["N", 0.6667, 0.3333, 0.0638], ["N", 0.8333, 0.6667, 0.0638], ["N", 0.8333, 0.1667, 0.0638], ["Ga", 0.0, 0.5, 0.1024], ["Ga", 0.1667, 0.8333, 0.1024], ["Ga", 0.0, 0.0, 0.1024], ["Ga", 0.1667, 0.3333, 0.1024], ["Ga", 0.3333, 0.6667, 0.1024], ["Ga", 0.3333, 0.1667, 0.1024], ["Ga", 0.5, 0.5, 0.1024], ["Ga", 0.6667, 0.8333, 0.1024], ["Ga", 0.5, 0.0, 0.1024], ["Ga", 0.6667, 0.3333, 0.1024], ["Ga", 0.8333, 0.6667, 0.1024], ["Ga", 0.8333, 0.1667, 0.1024], ["N", 0.1667, 0.6667, 0.1151], ["N", 0.3333, 1.0, 0.1151], ["N", 0.1667, 0.1667, 0.1151], ["N", 0.3333, 0.5, 0.1151], ["N", 0.5, 0.8333, 0.1151], ["N", 0.5, 0.3333, 0.1151], ["N", 0.6667, 0.6667, 0.1151], ["N", 0.8333, 1.0, 0.1151], ["N", 0.6667, 0.1667, 0.1151], ["N", 0.8333, 0.5, 0.1151], ["N", 0.0, 0.8333, 0.1151], ["N", 1.0, 0.3333, 0.1151], ["Ga", 0.1667, 0.6667, 0.1536], ["Ga", 0.3333, 1.0, 0.1536], ["Ga", 0.1667, 0.1667, 0.1536], ["Ga", 0.3333, 0.5, 0.1536], ["Ga", 0.5, 0.8333, 0.1536], ["Ga", 0.5, 0.3333, 0.1536], ["Ga", 0.6667, 0.6667, 0.1536], ["Ga", 0.8333, 1.0, 0.1536], ["Ga", 0.6667, 0.1667, 0.1536], ["Ga", 0.8333, 0.5, 0.1536], ["Ga", 0.0, 0.8333, 0.1536], ["Ga", 1.0, 0.3333, 0.1536], ["N", 0.0, 0.5, 0.1663], ["N", 0.1667, 0.8333, 0.1663], ["N", 0.0, 0.0, 0.1663], ["N", 0.1667, 0.3333, 0.1663], ["N", 0.3333, 0.6667, 0.1663], ["N", 0.3333, 0.1667, 0.1663], ["N", 0.5, 0.5, 0.1663], ["N", 0.6667, 0.8333, 0.1663], ["N", 0.5, 0.0, 0.1663], ["N", 0.6667, 0.3333, 0.1663], ["N", 0.8333, 0.6667, 0.1663], ["N", 0.8333, 0.1667, 0.1663], ["Ga", 0.0, 0.5, 0.2049], ["Ga", 0.1667, 0.8333, 0.2049], ["Ga", 0.0, 0.0, 0.2049], ["Ga", 0.1667, 0.3333, 0.2049], ["Ga", 0.3333, 0.6667, 0.2049], ["Ga", 0.3333, 0.1667, 0.2049], ["Ga", 0.5, 0.5, 0.2049], ["Ga", 0.6667, 0.8333, 0.2049], ["Ga", 0.5, 0.0, 0.2049], ["Ga", 0.6667, 0.3333, 0.2049], ["Ga", 0.8333, 0.6667, 0.2049], ["Ga", 0.8333, 0.1667, 0.2049], ["N", 0.1667, 0.6667, 0.2175], ["N", 0.3333, 1.0, 0.2175], ["N", 0.1667, 0.1667, 0.2175], ["N", 0.3333, 0.5, 0.2175], ["N", 0.5, 0.8333, 0.2175], ["N", 0.5, 0.3333, 0.2175], ["N", 0.6667, 0.6667, 0.2175], ["N", 0.8333, 1.0, 0.2175], ["N", 0.6667, 0.1667, 0.2175], ["N", 0.8333, 0.5, 0.2175], ["N", 0.0, 0.8333, 0.2175], ["N", 1.0, 0.3333, 0.2175], ["H", 0.3333, 1.0, 0.2376], ["H", 0.1667, 0.1667, 0.2376], ["H", 0.3333, 0.5, 0.2376], ["H", 0.5, 0.8333, 0.2376], ["H", 0.6667, 0.6667, 0.2376], ["H", 0.6667, 0.1667, 0.2376], ["H", 0.8333, 0.5, 0.2376], ["H", 0.0, 0.8333, 0.2376], ["H", 1.0, 0.3333, 0.2376], ["Nb", 0.9819, 0.9865, 0.6389], ["Nb", 0.0784, 0.9938, 0.7592], ["Nb", 0.6231, 0.9999, 0.8945], ["O", 0.1801, 0.0075, 0.9266], ["O", 0.445, 0.3479, 0.9053], ["Nb", 0.3096, 0.3492, 0.6187], ["O", 0.6631, 0.0594, 0.7644], ["O", 0.2826, 0.6012, 0.9654], ["Nb", 0.8182, 0.4738, 0.6125], ["O", 0.1608, 0.3903, 0.7954], ["O", 0.6231, 0.9909, 0.6306], ["O", 0.0708, 0.7836, 0.6866], ["O", 0.8822, 0.1473, 0.7989], ["O", 0.5265, 0.7083, 0.6333], ["O", 0.9999, 0.9293, 0.7252], ["O", 0.0135, 0.0356, 0.9644], ["O", 0.3115, 0.125, 0.6951], ["O", 0.8254, 0.154, 0.5887], ["O", 0.6764, 0.4962, 0.926], ["O", 0.3464, 0.5979, 0.7756], ["O", 0.1817, 0.3472, 0.9633], ["O", 0.6935, 0.5318, 0.6328], ["O", 0.6279, 0.3306, 0.7537], ["O", 0.8025, 0.1341, 0.9647], ["O", 0.1045, 0.8908, 0.6384], ["O", 0.907, 0.8241, 0.9136], ["O", 0.465, 0.1442, 0.9222], ["O", 0.7896, 0.6208, 0.6792], ["O", 0.5227, 0.5417, 0.7633], ["O", 0.1201, 0.5689, 0.7804], ["O", 0.0391, 0.9947, 0.594], ["Nb", 0.1386, 0.7447, 0.6536], ["Nb", 0.4388, 0.1473, 0.6673], ["O", 0.5735, 0.4443, 0.7114], ["O", 0.3015, 0.7999, 0.6294], ["O", 0.9783, 0.4741, 0.9643], ["Nb", 0.4901, 0.5035, 0.9265], ["Nb", 0.6028, 0.4694, 0.6749], ["O", 0.4368, 0.0939, 0.7864], ["Nb", 0.1613, 0.1525, 0.9435], ["O", 0.2754, 0.4531, 0.6382], ["Nb", 0.7776, 0.6486, 0.8971], ["O", 0.4939, 0.4988, 0.5942], ["O", 0.1884, 0.7904, 0.919], ["O", 0.7004, 0.8865, 0.8172], ["B", 0.3268, 0.102, 0.7213], ["O", 0.934, 0.9264, 0.6737], ["B", 0.2104, 0.5174, 0.7838], ["O", 0.3188, 0.1961, 0.9642], ["O", 0.7684, 0.3273, 0.9183], ["O", 0.1782, 0.1502, 0.6319], ["B", 0.4021, 0.8356, 0.6765], ["O", 0.3125, 0.4918, 0.9279], ["O", 0.1745, 0.868, 0.9646], ["B", 0.4823, 0.639, 0.7704], ["B", 0.7362, 0.008, 0.9524], ["Nb", 0.9167, 0.7862, 0.6989], ["O", 0.0908, 0.8418, 0.7707], ["Nb", 0.0109, 0.6409, 0.7647], ["O", 0.5024, 0.7971, 0.6748], ["Nb", 0.5422, 0.1361, 0.7594], ["O", 0.8163, 0.8307, 0.6273], ["O", 0.3518, 0.6754, 0.5876], ["O", 0.1386, 0.042, 0.8729], ["O", 0.8584, 0.0466, 0.8788], ["O", 0.0143, 0.6197, 0.7313], ["B", 0.2563, 0.4841, 0.9528], ["Nb", 0.8311, 0.4641, 0.9455], ["Nb", 0.4545, 0.8211, 0.6102], ["O", 0.2655, 0.729, 0.6777], ["O", 0.4556, 0.9759, 0.9639], ["Nb", 0.6681, 0.6672, 0.6103], ["O", 0.1154, 0.2103, 0.911], ["O", 0.7215, 0.0148, 0.925], ["O", 0.5079, 0.5121, 0.963], ["O", 0.1974, 0.3343, 0.5898], ["O", 0.132, 0.2824, 0.8464], ["Nb", 0.7868, 0.1462, 0.6236], ["O", 0.9242, 0.123, 0.6405], ["O", 0.6835, 0.8785, 0.9633], ["O", 0.7983, 0.6451, 0.5886], ["O", 0.9899, 0.592, 0.6409], ["O", 0.4389, 0.3303, 0.6529], ["O", 0.6158, 0.2886, 0.6755], ["O", 0.6105, 0.8798, 0.8668], ["O", 0.7965, 0.3166, 0.6325], ["O", 0.3836, 0.0802, 0.6325], ["O", 0.6131, 0.6602, 0.9053], ["Nb", 0.3501, 0.9669, 0.9351], ["O", 0.5831, 0.7764, 0.771], ["Nb", 0.7829, 0.9018, 0.8516], ["O", 0.6823, 0.3619, 0.9673], ["O", 0.8924, 0.6676, 0.9625], ["Nb", 0.23, 0.0196, 0.6078], ["O", 0.4499, 0.9092, 0.9093], ["O", 0.9653, 0.5176, 0.5893], ["O", 0.9254, 0.6116, 0.9146], ["O", 0.1283, 0.1206, 0.789], ["O", 0.4945, 0.9658, 0.5869], ["B", 0.5163, 0.6993, 0.6608], ["Nb", 0.0597, 0.2078, 0.8117], ["O", 0.536, 0.5998, 0.6721], ["Nb", 0.7346, 0.9566, 0.7826], ["O", 0.6385, 0.794, 0.5881], ["Nb", 0.66, 0.5168, 0.7464], ["O", 0.6187, 0.1593, 0.8811], ["O", 0.7955, 0.7488, 0.8632], ["O", 0.1998, 0.8727, 0.5867], ["O", 0.6829, 0.3545, 0.589], ["O", 0.2485, 0.1148, 0.7409], ["O", 0.9586, 0.0307, 0.8355], ["O", 0.8191, 0.5654, 0.7714], ["O", 0.8824, 0.95, 0.7673], ["O", 0.7822, 0.6783, 0.7282], ["Nb", 0.0386, 0.794, 0.9342], ["O", 0.7006, 0.4652, 0.8773], ["Nb", 0.0658, 0.146, 0.8749], ["Nb", 0.6087, 0.3092, 0.9003], ["O", 0.4268, 0.0688, 0.7283], ["O", 0.3388, 0.1799, 0.5876], ["O", 0.4364, 0.9739, 0.6759]]}, "definitions": "The barrier for holes is the channel's valence edge less the insulator's, and that for electrons is the insulator's conduction edge less the channel's. By our own rule, the glass's valence edge passes over one filled level for every 20 anions, which in oxides usually puts it 0.2 to 0.7 eV under the highest, and with nitrogen can put it further. Its conduction edge passes over up to as many empty levels that are spread over fewer than ten atoms.", "run_times": ["r²SCAN and HSE06 on the channel's crystal (4 atoms): 11 s on 16 vCPUs (Intel Xeon).", "melt, quench and vibrations of the glass with PET-MAD, 6 runs (99 atoms): 1,701 to 2,218 s each on 4 vCPUs (AMD EPYC).", "r²SCAN relaxation of the glass in the DFT code, 6 runs (99 atoms): 185 to 452 s each on 16 vCPUs (AMD EPYC, Intel Xeon).", "levels of the glass in the DFT code, once with HSE06 and twice with dielectric-dependent PBE0, 6 runs (99 atoms): 389 to 555 s each on 16 vCPUs (Intel Xeon).", "melt and quench of the insulator on the channel with PET-MAD, 10 runs (289 atoms): 1,001 to 1,635 s each on 16 vCPUs (AMD EPYC, Intel Xeon).", "r²SCAN relaxation of the stack in the DFT code, 10 runs (379 atoms): 459 to 835 s each on 16 vCPUs (AMD EPYC, Intel Xeon)."]}